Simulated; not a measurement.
{"formula": "KPdPS4", "space_group": "P4_2/mnm", "property": "dielectric response", "method": {"name": "r²SCAN perturbation theory for the field, and r²SCAN+rVV10 finite displacements for the vibrations, at 0 K", "program": "dft", "known_error": "In our tests against measurements, in r²SCAN, electronic permittivities under 5, in transition metals' compounds, were typically 10% off (4 crystals), and static ones under 20 were 4% off (85, mostly measured at room temperature)."}, "notes": ["The indices and the reflectance, at normal incidence, hold well below the gap and above the vibrations, and the polarisability is by Clausius and Mossotti's relation. A single permittivity is a mean over directions, and the single index and the reflectance follow from the mean electronic permittivity. The principal indices are listed lowest first, and the birefringence is their spread.", "Tensors have x along a and y in the plane of a and b, and a Born tensor is that of the atom at its site's listed position, with a row for each direction of the field. An element's sites are numbered in the structure's order.", "The listed frequencies are harmonic, at Γ and transverse, with each degenerate set given once. Stability away from Γ wasn't calculated.", "The remaining notes are on the crystal's structure and ground state.", "A real form can lie above another if it is made at high pressure or temperature. DFT can also misrank two forms, as r²SCAN puts rutile above anatase, and hcp Co above bcc.", "The gap in r²SCAN+rVV10 is typically 20 to 30% too narrow, by our tests."], "structure": {"cell": {"a": 8.573, "c": 10.378}, "sites": [["K", "4d", 0, 0.5, 0.25], ["Pd", "2a", 0, 0, 0], ["Pd", "2b", 0, 0, 0.5], ["P", "4f", 0.2492, 0.2492, 0], ["S", "8i", 0.2288, 0.4873, 0], ["S", "8j", 0.1426, 0.1426, 0.1524]], "relaxed_in": "r²SCAN+rVV10", "starting_structure": "a calculated one from the Materials Project"}, "values": {"static_permittivity": 5.85, "electronic_permittivity": 4.14, "ionic_permittivity": 1.71, "refractive_index": 2.03, "principal_refractive_indices": [1.8, 2.143, 2.143], "birefringence": 0.343, "reflectance_below_the_gap": 0.116, "electronic_polarisability_Å3_per_formula_unit": 23.3, "static_permittivity_tensor": [[6.69, 0, 0], [0, 6.69, 0], [0, 0, 4.19]], "electronic_permittivity_tensor": [[4.59, 0, 0], [0, 4.59, 0], [0, 0, 3.24]], "born_charges_e": [{"site": "K", "mean": 1.23, "tensor": [[1.2, 0.14, 0], [-0.14, 1.2, 0], [0, 0, 1.27]]}, {"site": "Pd1", "mean": 0.15, "tensor": [[0.25, 0.54, 0], [0.54, 0.25, 0], [0, 0, -0.06]]}, {"site": "Pd2", "mean": 0.27, "tensor": [[0.48, -0.57, 0], [-0.57, 0.48, 0], [0, 0, -0.15]]}, {"site": "P", "mean": 2.61, "tensor": [[3.32, 2.13, 0], [2.13, 3.32, 0], [0, 0, 1.19]]}, {"site": "S1", "mean": -1.05, "tensor": [[-1.37, -0.44, 0], [-0.59, -1.32, 0], [0, 0, -0.45]]}, {"site": "S2", "mean": -0.97, "tensor": [[-1.1, -0.69, -0.04], [-0.69, -1.1, -0.04], [0.1, 0.1, -0.72]]}], "infrared_active_frequencies_cm-1": [30, 59, 60, 88, 97, 100, 131, 151, 155, 236, 240, 266, 303, 311, 319, 325, 417, 547, 557, 582], "permittivity_that_each_adds": [0.0, 0.0, 0.06, 0.39, 0.19, 0.13, 0.03, 0.0, 0.09, 0.0, 0.02, 0.32, 0.15, 0.0, 0.05, 0.01, 0.0, 0.04, 0.02, 0.23], "other_optical_frequencies_cm-1": [47, 49, 53, 57, 67, 72, 85, 87, 116, 118, 124, 130, 136, 136, 157, 165, 179, 201, 202, 206, 209, 209, 235, 285, 302, 302, 311, 322, 323, 343, 345, 421, 422, 546, 547, 556, 561, 591, 608], "highest_polar_longitudinal_frequency_cm-1": 605}, "ground_state": {"method": "r²SCAN+rVV10", "program": "dft", "energy_above_hull_meV_per_atom": 8, "magnetic_order": "none"}, "notes_on_the_results": {"notes": ["Of the 1.71 that the ions add to the mean permittivity, 0.39 comes from the vibration at 88 cm⁻¹ (kinetic energy 77% K and 19% Pd), 0.32 from that at 266 cm⁻¹ (65% S and 26% P) and 0.23 from that at 582 cm⁻¹ (61% P and 39% S). The polar vibrations' mean frequency, weighted by what each adds and taken over inverse squares, is 131 cm⁻¹. That leaves out those under 88 cm⁻¹, which together add only 0.06.", "The lowest optical vibration's kinetic energy is 45% S, 41% Pd and 12% P, and the highest one's 64% P and 36% S.", "The structure's symmetry forbids piezoelectricity.", "The remaining notes are on the crystal's structure and ground state.", "The crystal lies 8 meV per atom above another structure of this formula, one from OQMD in space group I4/mcm."]}, "run_times": {"this_property": ["r²SCAN+rVV10 finite-difference Γ-point phonons with their ground state (28 atoms, 36 k-points): 2.8 min on 16 vCPUs (AMD EPYC).", "r²SCAN DFPT permittivity and Born charges with their ground state (28 atoms, 36 k-points, further k-points of its own for the field's response): 46 s on 16 vCPUs (AMD EPYC).", "Together these used 58 vCPU-minutes."]}}